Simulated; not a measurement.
{"formula": "AuSeO3", "space_group": "P-1", "property": "point defect", "of": {"defect": "C on O's site", "site": ["O", "2i", 0.3893, 0.0554, 0.8208]}, "method": {"name": "r²SCAN+rVV10 supercell at one k-point, searched from several starting structures in PBEsol, corrected for its size, and set against HSE06's band edges", "program": "VASP 6.6.1, with our DFT code for the band edges and the permittivity, and pydefect 0.10.1 for the correction", "known_error": "Twenty-four acceptors' levels were 0.26 eV from measured ones on average, and mostly too deep; formation energies were 0.5 eV off for Schottky and Frenkel pairs, nearly all in halides, and a like calculation of neutral oxygen vacancies was 0.8 eV off."}, "notes": ["Charges from +2 to −2 were calculated, in a supercell of 60 atoms whose images lie 9.7 Å apart. There, at one mean-value k-point, away from Γ, VASP relaxed 19 defect structures with PBEsol, and then, with r²SCAN+rVV10, the best at each charge that the defect held. A relaxation stops, often at its first step in the second functional, once it is predicted to gain under 4 meV more in the first or 8 meV in the second, and that gain is counted. One that runs out of steps may have up to 50 meV left. The size correction (after Kumagai and Oba) uses a static permittivity of 4.7 to 10.0 by axis. Of three sites it is on the one that is lowest at a charge of −2, by 1.31 and 1.72 eV in PBEsol. Its other charges were started only there, and on another site its levels may differ.", "Only the nearest neighbours are listed, so longer bonds may be left out.", "The remaining notes are on the crystal's structure and ground state.", "In our tests on compounds of Rh, Ir, Pd, Pt or Au with oxygen or a halogen, the gap in r²SCAN+rVV10 was typically 30 to 50% narrower than HSE06's, which may itself be too wide.", "With spin–orbit coupling a gap in r²SCAN+rVV10 is usually too narrow, so it needn't be nearer the real one than the gap without."], "caution": "Some of these results are doubtful; see the notes after them.", "values": {"stable_charges": null, "transition_levels": null, "formation_energy_with_fermi_level_at_valence_band_top_eV": null, "formation_energy_with_fermi_level_in_mid_gap_eV": null}, "structure": {"cell": {"a": 4.481, "b": 4.754, "c": 7.35, "alpha": 80.81, "beta": 79.92, "gamma": 87.64}, "sites": [["Au", "1a", 0, 0, 0], ["Au", "1b", 0, 0, 0.5], ["Se", "2i", 0.4573, 0.6063, 0.2477], ["O", "2i", 0.1781, 0.6284, 0.1081], ["O", "2i", 0.265, 0.663, 0.4571], ["O", "2i", 0.3893, 0.0554, 0.8208]], "relaxed_in": "r²SCAN+rVV10", "starting_structure": "a calculated one from the Alexandria database"}, "ground_state": {"method": "r²SCAN+rVV10", "program": "our DFT code", "energy_above_hull_meV_per_atom": 33, "magnetic_order": "none"}, "notes_on_the_results": {"notes": ["The band edges are HSE06's, by our DFT code, 2.3 eV apart. Aligned by the mean electrostatic potential, HSE06's valence-band top lies 0.50 eV below r²SCAN+rVV10's, and its conduction-band bottom 0.45 eV above r²SCAN+rVV10's, whose gap is 1.33 eV with the supercell's settings. These values leave out spin–orbit coupling, which narrows the ground state's gap by 0.14 eV. Unless it is said below, a deep level stays put while those edges move, so its depth changes by that edge's shift.", "The defect's levels aren't settled, since at a charge of +2 the whole cell rearranged. Started from the same rearrangement, the perfect supercell gains nothing that matters in PBEsol, so the rearrangement is the defect's own, and reaches too far for this cell.", "The study goes on without counting those runs of the defect, so none of the numbers below is settled. As the Fermi level rises through the gap, the defect's charge goes from 0 to −1. (0/−1) lies 1.65 eV above the valence-band top and 0.64 eV below the conduction-band bottom.", "At a charge of −1, with one unpaired electron and 52% of the atoms' spin on one Au, it has 1 O at 1.23 Å and 1 Au at 1.98 Å, where O had 1 Se at 1.74 Å and 1 Au at 1.99 Å (of which 1 Se is now 1.94 Å away), and lies 0.6 Å off the site, and one O atom has moved 2.2 Å towards the defect's site. At a charge of 0, it has 1 O at 1.22 Å, 1 Se at 1.92 Å and 1 Au at 1.98 Å, where O had 1 Se at 1.74 Å and 1 Au at 1.99 Å, and lies 0.6 Å off the site, and one O atom has moved 2.2 Å towards the defect's site.", "Formation energy, not settled: 5.78 eV with the Fermi level in mid-gap (5.78 eV at the valence-band top and 5.14 eV at the conduction-band bottom), with chemical potentials, counted from the elements at 0 K, of −3.57 eV for C and −0.29 eV for O, in equilibrium with elemental Au, solid Au₂O₃ from the Materials Project and solid CO₂ from the Materials Project. By these energies the crystal can't form from O₂ at 1000 K and 1 bar (−1.10 eV for O), so, of the growths that its competing phases allow, the one that needs the least of that gas is taken, whether or not it is the best. These energies put the crystal 33 meV per atom above its competing phases of other formulas, so it is taken as level with them, which narrows the chemical potentials' range or fixes them.", "At a charge of −1 the defect can capture a hole from the valence-band top, which frees 1.65 eV. Its luminescence isn't settled, since its levels aren't, so these numbers are only for information. The atoms then move, by 2.9 amu^½ Å in mass-weighted distance, and give 0.61 eV to phonons, so the emission peaks at 1.03 eV. Of that relaxation, 0.04 eV is the correction for the cell's size, mostly for the ions' polarisation beyond it. The motion and its forces are only those within the cell. By the forces that set off that motion, the phonons' mean energy is 56 meV, and so the Huang–Rhys factor is 11. That makes the band 0.44 eV wide at half its height in the cold, and 0.49 eV at 300 K. The two states' parabolas cross 0.44 eV up, which is the classical barrier to capture without light. Any error in HSE06's gap passes into these energies.", "At a charge of +2 at least one starting structure didn't settle, or rearranged the whole cell, and is left out.", "These further numbers aren't settled. Another state at a charge of +2 isn't counted, since the whole cell rearranged. If it is counted, then by r²SCAN+rVV10's own states, at +2, +1, 0, −1 and −2, (+2/0) lies 0.32 eV above the valence-band top.", "The remaining notes are on the crystal's structure and ground state.", "The crystal's relaxation moved far from the starting structure.", "Learned potentials relaxed some other structures of this formula and put them higher, and DFT didn't calculate them, so one may still be lower."]}, "run_times": {"this_property": ["Our DFT code, r²SCAN single point (10 atoms, 72 k-points): 12 s on 4 vCPUs (AMD EPYC).", "Our DFT code, r²SCAN single point (10 atoms, 280 k-points): 10 s on 16 vCPUs (AMD EPYC).", "Our DFT code, r²SCAN single point with band energies (10 atoms, 72 k-points, bands at 239 k-points): 7 s on 16 vCPUs (AMD EPYC).", "Our DFT code, r²SCAN single point with band energies (10 atoms, 72 k-points, bands at 67 k-points): 24 s on 4 vCPUs (AMD EPYC).", "Our DFT code, HSE06 single point with band energies (10 atoms, 108 k-points, bands at 6 k-points): 2.3 min on 16 vCPUs (AMD EPYC).", "Our DFT code, r²SCAN single point with band energies (10 atoms, 126 k-points, bands at 4 k-points): 14 s on 4 vCPUs (AMD EPYC).", "Our DFT code, r²SCAN DFPT Γ-point phonons, permittivity and Born charges with their ground state (10 atoms, 168 k-points, further k-points of its own for the field's response): 67 s on 16 vCPUs (AMD EPYC).", "pydefect, finite-size charge corrections, 21 runs: 2 to 4 s each on 4 vCPUs, summing to 61 s.", "Its runs, timed or not, include those on the perfect crystal, and any on an element, but not those behind its hull of competing phases."]}}